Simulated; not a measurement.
{"formula": "Co2SbTe2", "space_group": "P6_3/mmc", "property": "Bader charges", "method": {"name": "r²SCAN+rVV10, with Bader's analysis of the density", "program": "our DFT code", "known_error": "In our tests on over 100 crystals, our DFT code's and VASP's mean charges of an element differed by 0.01 e in the median, and by about 0.3 e at most, in perchlorates, where our DFT code's match a calculation with all the electrons."}, "notes": ["A Bader charge is not an oxidation state: in a salt it's usually smaller, and in an alloy it also counts how the atoms share the space.", "Our own script averages the atoms' charges, and gives any maximum of the density on a bond between two like atoms of a non-metal or metalloid to those atoms.", "Electrons between the atoms, as in an electride, count as an atom's unless the density has a maximum there.", "The values leave out spin–orbit coupling.", "The remaining notes are on the crystal's structure and ground state.", "r²SCAN puts the magnetic metals Cr, Fe and Co too low in energy beside many of their compounds, so this crystal's energy above the hull may be too high."], "structure": {"cell": {"a": 3.796, "c": 16.189}, "sites": [["Co", "4e", 0, 0, 0.1695], ["Sb", "2c", "1/3", "2/3", 0.25], ["Te", "4f", "1/3", "2/3", 0.5897]], "relaxed_in": "r²SCAN+rVV10", "starting_structure": "a calculated one, made by putting other elements into a structure from the Materials Project or the Crystallography Open Database and relaxing it with the learned potential PET-OMat"}, "values": {"mean_charges_e": {"Co": -0.05, "Sb": 0.23, "Te": -0.07}, "mean_basin_volumes_Å3": {"Co": 12.3, "Sb": 19.9, "Te": 28.3}}, "ground_state": {"method": "r²SCAN+rVV10", "program": "our DFT code", "energy_above_hull_meV_per_atom": 69, "magnetic_order": "none"}, "run_times": {"this_property": ["Our DFT code, r²SCAN+rVV10 single point with Bader charges (10 atoms, 507 k-points): 33 s on 4 vCPUs (AMD EPYC)."]}}